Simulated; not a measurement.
{"formula": "Er2S3", "space_group": "P2_1/m", "property": "Bader charges", "method": {"name": "r²SCAN, with Bader's analysis of the density", "program": "our DFT code", "known_error": "In our tests on ten compounds of lanthanides with 4f in the core, our DFT code's charge on the lanthanide was 0.03 to 0.08 e higher than VASP's, and no other element's differed by more."}, "notes": ["Sites are numbered by element in the order of the structure's list, and are given only where an element's atoms differ by 0.05 e or more.", "A Bader charge is not an oxidation state: in a salt it's usually smaller, and in an alloy it also counts how the atoms share the space.", "Our own script averages the atoms' charges, and gives any maximum of the density on a bond between two like atoms of a non-metal or metalloid to those atoms.", "The remaining notes are on the crystal's structure and ground state.", "A real form can lie above another if it is made at high pressure or temperature. DFT can also misrank two forms, as r²SCAN puts rutile above anatase, and hcp Co above bcc.", "Er is calculated as trivalent, with its 4f electrons held in the core, so their moment and levels are left out. Its PAW file is pslibrary's, regenerated with an added f projector that was set by agreement with VASP.", "The gap in r²SCAN is typically 20 to 30% too narrow, by our tests."], "caution": "The crystal's structure or ground state is in some doubt; see the notes after the results.", "values": {"mean_charges_e": {"Er": 1.99, "S": -1.32}, "charges_of_unlike_sites_e": {"S1": -1.3, "S2": -1.31, "S3": -1.3, "S4": -1.29, "S5": -1.37, "S6": -1.29, "S7": -1.38, "S8": -1.34, "S9": -1.33}, "mean_basin_volumes_Å3": {"Er": 14.9, "S": 28.5}}, "structure": {"cell": {"a": 10.077, "b": 3.975, "c": 17.489, "beta": 98.64}, "sites": [["Er", "2e", 0.0131, 0.25, 0.1006], ["Er", "2e", 0.3112, 0.25, 0.4797], ["Er", "2e", 0.3124, 0.25, 0.7793], ["Er", "2e", 0.3758, 0.25, 0.0701], ["Er", "2e", 0.6699, 0.25, 0.7183], ["Er", "2e", 0.9515, 0.25, 0.3852], ["S", "2e", 0.1328, 0.25, 0.969], ["S", "2e", 0.1815, 0.25, 0.3187], ["S", "2e", 0.2309, 0.25, 0.6273], ["S", "2e", 0.4477, 0.25, 0.9247], ["S", "2e", 0.4928, 0.25, 0.2322], ["S", "2e", 0.5485, 0.25, 0.5759], ["S", "2e", 0.7898, 0.25, 0.8681], ["S", "2e", 0.8624, 0.25, 0.2174], ["S", "2e", 0.8844, 0.25, 0.5323]], "relaxed_in": "r²SCAN", "starting_structure": "a measured one from the Crystallography Open Database"}, "ground_state": {"method": "r²SCAN", "program": "our DFT code", "energy_above_hull_meV_per_atom": 11, "magnetic_order_without_4f_moments": "none"}, "notes_on_the_results": {"notes": ["The remaining notes are on the crystal's structure and ground state.", "The crystal lies 11 meV per atom above another structure of this formula, one built by analogy with a form of Tm₂S₃, in space group Ia-3."]}, "run_times": {"this_property": ["Our DFT code, r²SCAN single point with Bader charges (30 atoms, 60 k-points): 24 s on 16 vCPUs (AMD EPYC)."]}}